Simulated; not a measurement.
{"material": "ZrO2 with Gd on 6.25% of the cation sites and F on 3.12% of the anion sites, stress-free", "series": ["Fluorite oxides with 2 Gd on cation sites and 2 F on anion sites, in a cell of 32 formula units, stress-free: the host changes", "ZrO2 with 2 X on cation sites and 2 F on anion sites, in a cell of 32 formula units, stress-free: the element X changes", "ZrO2 with n Gd on cation sites and n F on anion sites, in a cell of 32 formula units, stress-free: the number n changes"], "method": "Plane-wave PAW DFT in our DFT code, with static nuclei, in a neutral periodic cell of 32 formula units, Zr30Gd2O62F2. Structures were searched with the learned potential PET-MAD, which also proposed the steps, and relaxed on r²SCAN+rVV10's forces at the k-point (¼, ¼, ¼). Values in r²SCAN, PBEsol and LDA are each relaxed again in that functional, on its own lattice, and HSE06's are single points on the r²SCAN+rVV10 structures. Energies, gaps and charges are taken on four k-points that include Γ, after a search for lower electronic states, which also tries spin in the main method, and in the others if the gap is narrow. A gap is between the last filled and the first empty level there, a defect's included. The smooth cutoff is centred at 570 eV, or 510 eV in HSE06. The cell's edges are free and its angles held. The polar phase's long axis is a, its polar and spacer layers alternate along b, and its polar axis is c. Space groups are those of the pure oxides. The starting state was tested for a plateau by relaxing its atoms further, towards 0.001 eV/Å, and then its cell if they moved, and any fall of over 0.5 meV per formula unit was kept. The reversed states and any minimum on a route weren't tested so. The cations are in one fixed quasi-random arrangement. The 4f shell of Gd is held in the core. Coordinations are Hoppe's effective ones, with their weighted bond lengths. The dopants' and vacancies' sites aren't searched again in the reversed state, so it can differ in energy. Uniform reversal is a climbing elastic band on which the rows of anions along c are held in step, as is the ions' net shift along a and b. The atoms are otherwise free. A barrier is its top over the starting state. That top wasn't tested for a second unstable direction, so a lower way may lie beside it. The polarisation is half the charge that a reversal moves along c, by Berry phases. Those phases, and the images' and the reversed state's energies, are at (¼, ¼, ¼). The steepest slope is the field along c at which the band's own path would run downhill throughout. Nothing is relaxed in a field, so it only estimates the intrinsic coercive field. Real films switch by nuclei and moving walls, at lower fields. The free path holds no atoms, and its barrier depends on the cell's size. It was searched with PET-MAD, on which its way between the saddles rests. The other methods have only the saddle that is highest in the main one.", "known_errors": ["The checks against measurements give mean differences, for r²SCAN+rVV10 unless another method is named. Our marks were set beforehand. A value's is in brackets, and changes between compositions or stresses have to be within 50% of their size, with 80% going the right way.", "The polarisation by the tetragonal route, against spontaneous ones inferred from Y-doped HfO2 films: 12% off on 3 values (mark 20%). This met our marks.", "That polarisation, against √3 times the remanent one of (111) HfO2 films with Ce, Y or Zr: 2.1 times as large on 5 values (mark 20%); the changes are 46% off; 2 of 2 go the right way. This missed our marks. A remanent value counts only the part of a film that is polar and switches.", "The steepest slope of a uniform reversal's energy against its polarisation, on the route where it's least, against the coercive fields along c of (111) HfO2 films with Ce, Y or Zr: 7.7 times as large on 5 values (mark 50%). This missed our marks. Films switch by nuclei and moving walls.", "Barriers have no measured values. Other dopants weren't checked, nor the effects of vacancies or strain.", "VASP's r²SCAN+rVV10 differs by 4% on 22 barriers (of 74 meV per formula unit on average).", "In undoped crystals, on 24 barriers (of 106 meV per formula unit on average), the differences from the RPA are 5% for r²SCAN+rVV10, 7% for r²SCAN, 5% for PBEsol, 9% for LDA and 12% for HSE06.", "The free path is searched twice, the second time harder, and the lower sound one is kept. ", "Our DFT code warns that the Berry phases' mesh is coarse, but 2×2×4 k-points changed 15 polarisations by 0.3% at most.", "Another quasi-random arrangement of the dopants changed 48 uniform barriers by 11% on average, and 37 meV per formula unit at most."], "starting_state": {"r²SCAN+rVV10": {"a_b_c_A": [5.293, 5.088, 5.113], "volume_per_cation_site_A3": 34.42, "by_element": {"Gd": {"coordination": 6.9, "bond_A": 2.289, "bader_charge_e": 2.22}, "Zr": {"coordination": 6.7, "bond_A": 2.147, "bader_charge_e": 2.69}, "O": {"coordination": 3.4, "bond_A": 2.15, "bader_charge_e": -1.35}, "F": {"coordination": 2.9, "bond_A": 2.23, "bader_charge_e": -0.82}}, "mean_anion_shifts_from_fluorite_A": {"tetragonal_along_a": 0.357, "polar_along_c": 0.279, "antipolar_along_c": 0.273}}, "gap_eV": {"r²SCAN+rVV10": 4.42, "HSE06": 5.53}}, "uniform_reversal": {"by the tetragonal structure": {"motion": "The threefold oxygens go back through their fluorite sites, and the same layers end polar.", "barrier_meV_per_formula_unit": {"r²SCAN+rVV10": 37.1, "r²SCAN": 36.6, "PBEsol": 36.2, "LDA": 32.3, "HSE06": 37.2}, "polarisation_uC_per_cm2": {"r²SCAN+rVV10": 49.4, "r²SCAN": 47.4, "PBEsol": 50.0, "LDA": 51.8}, "steepest_slope_as_a_field_there_and_back_MV_per_cm": {"r²SCAN+rVV10": [9.0, 8.8], "r²SCAN": [8.7, 8.4], "PBEsol": [8.9, 8.8], "LDA": [8.6, 8.7]}, "reversed_state's_energy_meV_per_formula_unit": {"r²SCAN+rVV10": 5.7, "r²SCAN": 6.0, "PBEsol": 5.2, "LDA": 4.8}, "r²SCAN+rVV10": {"tetragonal_minimum": "yes", "anions'_mean_travel_against_the_cations_A": 0.559, "effective_charge_of_an_anion_over_that_travel_e": -1.9, "images": {"charge_switched_uC_per_cm2": [0.0, 6.5, 12.9, 19.9, 27.8, 36.8, 47.9, 60.4, 72.0, 78.7, 85.4, 92.0, 98.8], "energy_meV_per_formula_unit": [0.0, 5.3, 17.1, 28.6, 32.8, 28.9, 24.5, 30.5, 37.1, 33.7, 23.4, 11.3, 5.7], "largest_force_left_eV_per_A": 0.08}}, "top": {"r²SCAN+rVV10": {"a_b_c_A": [5.261, 5.111, 5.122], "volume_per_cation_site_A3": 34.43, "by_element": {"Gd": {"coordination": 7.3, "bond_A": 2.307, "bader_charge_e": 2.23}, "Zr": {"coordination": 6.4, "bond_A": 2.139, "bader_charge_e": 2.69}, "O": {"coordination": 3.2, "bond_A": 2.145, "bader_charge_e": -1.35}, "F": {"coordination": 2.9, "bond_A": 2.233, "bader_charge_e": -0.82}}, "mean_anion_shifts_from_fluorite_A": {"tetragonal_along_a": 0.3, "polar_along_c": -0.12, "antipolar_along_c": -0.096}}, "gap_eV": {"r²SCAN+rVV10": 4.64, "HSE06": 5.78}}}, "with the layers changing roles": {"motion": "The spacer layers turn polar as the polar ones turn into spacers. Halfway is the Pbcn structure, or the tetragonal one where the antipolar shift vanishes.", "barrier_meV_per_formula_unit": {"r²SCAN+rVV10": 49.0, "r²SCAN": 47.0, "PBEsol": 48.1, "LDA": 47.0, "HSE06": 47.3}, "polarisation_uC_per_cm2": {"r²SCAN+rVV10": 49.7, "r²SCAN": 47.5, "PBEsol": 50.3, "LDA": 52.3}, "steepest_slope_as_a_field_there_and_back_MV_per_cm": {"r²SCAN+rVV10": [9.0, 5.5], "r²SCAN": [8.8, 4.9], "PBEsol": [8.9, 5.2], "LDA": [8.7, 5.3]}, "reversed_state's_energy_meV_per_formula_unit": {"r²SCAN+rVV10": 30.2, "r²SCAN": 29.4, "PBEsol": 30.5, "LDA": 32.0}, "antipolar_shift_near_halfway_A": {"r²SCAN+rVV10": 0.01, "r²SCAN": 0.01, "PBEsol": 0.01, "LDA": 0.01}, "r²SCAN+rVV10": {"anions'_mean_travel_against_the_cations_A": 0.553, "effective_charge_of_an_anion_over_that_travel_e": -1.93, "images": {"charge_switched_uC_per_cm2": [0.0, 5.8, 11.6, 17.6, 24.1, 31.2, 38.7, 49.1, 59.3, 67.3, 74.6, 81.3, 87.6, 93.6, 99.3], "energy_meV_per_formula_unit": [0.0, 4.4, 14.6, 25.7, 33.2, 34.7, 31.0, 29.1, 36.9, 45.7, 49.0, 46.7, 40.5, 33.6, 30.2], "largest_force_left_eV_per_A": 0.06}}, "top": {"r²SCAN+rVV10": {"a_b_c_A": [5.276, 5.116, 5.12], "volume_per_cation_site_A3": 34.55, "by_element": {"Gd": {"coordination": 7.3, "bond_A": 2.307, "bader_charge_e": 2.23}, "Zr": {"coordination": 6.3, "bond_A": 2.137, "bader_charge_e": 2.69}, "O": {"coordination": 3.2, "bond_A": 2.141, "bader_charge_e": -1.35}, "F": {"coordination": 3.5, "bond_A": 2.303, "bader_charge_e": -0.82}}, "mean_anion_shifts_from_fluorite_A": {"tetragonal_along_a": 0.309, "polar_along_c": -0.133, "antipolar_along_c": 0.115}}, "gap_eV": {"r²SCAN+rVV10": 4.61, "HSE06": 5.75}}}, "across the cation planes": {"motion": "The threefold oxygens go on through a plane of cations, by the Pbcm structure. That moves charge the opposite way to the other two routes.", "barrier_meV_per_formula_unit": {"r²SCAN+rVV10": 134.6, "r²SCAN": 146.5, "PBEsol": 139.0, "LDA": 137.2, "HSE06": 166.9}, "polarisation_uC_per_cm2": {"r²SCAN+rVV10": 65.6, "r²SCAN": 67.0, "PBEsol": 65.5, "LDA": 65.6}, "steepest_slope_as_a_field_there_and_back_MV_per_cm": {"r²SCAN+rVV10": [14.2, 13.7], "r²SCAN": [15.0, 14.5], "PBEsol": [14.9, 14.4], "LDA": [15.2, 14.7]}, "reversed_state's_energy_meV_per_formula_unit": {"r²SCAN+rVV10": 5.5, "r²SCAN": 5.5, "PBEsol": 5.1, "LDA": 5.5}, "r²SCAN+rVV10": {"anions'_mean_travel_against_the_cations_A": 0.718, "effective_charge_of_an_anion_over_that_travel_e": -1.96, "images": {"charge_switched_uC_per_cm2": [0.0, 8.1, 18.4, 32.0, 48.0, 65.8, 83.2, 99.0, 112.5, 122.9, 131.2], "energy_meV_per_formula_unit": [0.0, 7.7, 32.9, 73.8, 115.7, 134.5, 117.0, 77.9, 38.3, 13.4, 5.5], "largest_force_left_eV_per_A": 0.08}}, "top": {"r²SCAN+rVV10": {"a_b_c_A": [5.318, 5.03, 5.026], "volume_per_cation_site_A3": 33.61, "by_element": {"Gd": {"coordination": 6.8, "bond_A": 2.297, "bader_charge_e": 2.21}, "Zr": {"coordination": 6.1, "bond_A": 2.126, "bader_charge_e": 2.67}, "O": {"coordination": 3.0, "bond_A": 2.118, "bader_charge_e": -1.34}, "F": {"coordination": 2.5, "bond_A": 2.233, "bader_charge_e": -0.82}}, "mean_anion_shifts_from_fluorite_A": {"tetragonal_along_a": 0.373, "polar_along_c": 0.627, "antipolar_along_c": 0.628}}, "gap_eV": {"r²SCAN+rVV10": 4.48, "HSE06": 5.52}}}}, "easiest_uniform_route": {"r²SCAN+rVV10": "by the tetragonal structure", "r²SCAN": "by the tetragonal structure", "PBEsol": "by the tetragonal structure", "LDA": "by the tetragonal structure", "HSE06": "by the tetragonal structure"}, "lowest_free_path_found": {"search": "PET-MAD relaxed 14 paths, towards 3 reversed states. The one that was kept, by its r²SCAN+rVV10 top, began as the route by the tetragonal structure, taken as a moving front. It has 2 high summits in PET-MAD, of which r²SCAN+rVV10 refined 1.", "barrier_meV_per_formula_unit": {"r²SCAN+rVV10": 35.1, "r²SCAN": 34.8, "PBEsol": 34.3, "LDA": 29.6, "HSE06": 35.2}, "r²SCAN+rVV10": {"barrier_eV_per_cell": 1.12, "barrier_over_the_lowest_uniform_one": 0.95, "rows_of_oxygen_at_the_top": {"under a fifth of the way": 0, "on their way": 8, "over four fifths of the way": 0}}, "top": {"r²SCAN+rVV10": {"a_b_c_A": [5.26, 5.11, 5.124], "volume_per_cation_site_A3": 34.43, "by_element": {"Gd": {"coordination": 7.5, "bond_A": 2.314, "bader_charge_e": 2.23}, "Zr": {"coordination": 6.4, "bond_A": 2.14, "bader_charge_e": 2.69}, "O": {"coordination": 3.2, "bond_A": 2.146, "bader_charge_e": -1.35}, "F": {"coordination": 2.9, "bond_A": 2.226, "bader_charge_e": -0.82}}, "mean_anion_shifts_from_fluorite_A": {"tetragonal_along_a": 0.3, "polar_along_c": -0.121, "antipolar_along_c": -0.098}}, "gap_eV": {"r²SCAN+rVV10": 4.59, "HSE06": 5.73}}}, "changes": {"from": "ZrO2, stress-free", "the barrier to uniform reversal by the tetragonal structure, in meV per formula unit": {"r²SCAN+rVV10": -5.1, "r²SCAN": -4.2, "PBEsol": -5.3, "LDA": -6.7, "HSE06": -3.9, "methods_agree_on_the_sign": "yes"}, "the barrier to uniform reversal with the layers changing roles, in meV per formula unit": "Not compared, as the two cases' bands pass by different structures halfway.", "the barrier to uniform reversal across the cation planes, in meV per formula unit": {"r²SCAN+rVV10": 5.5, "r²SCAN": 4.1, "PBEsol": 4.2, "LDA": 6.5, "HSE06": 3.1, "methods_agree_on_the_sign": "yes"}, "the barrier on the lowest free path found, in meV per formula unit": {"r²SCAN+rVV10": -7.1, "r²SCAN": -6.0, "PBEsol": -7.3, "LDA": -8.7, "HSE06": -5.7, "methods_agree_on_the_sign": "yes", "note": "The two paths differ in kind, as only one has its rows in step at its top."}, "the polarisation that reverses by the tetragonal structure, in μC/cm²": {"r²SCAN+rVV10": -4.3, "r²SCAN": -4.3, "PBEsol": -4.5, "LDA": -4.6, "methods_agree_on_the_sign": "yes"}, "the polarisation that reverses across the cation planes, in μC/cm²": {"r²SCAN+rVV10": -0.9, "r²SCAN": -0.8, "PBEsol": -0.7, "LDA": -0.5, "methods_agree_on_the_sign": "yes"}}, "r²SCAN+rVV10_structure_at_the_top_by_the_tetragonal_structure": {"cell_A": [[10.521, 0.0, 0.0], [0.0, 10.223, 0.0], [0.0, 0.0, 10.245]], "fractional_positions": {"Gd": "0.9863 0.0084 0.0189; 0.2514 0.5069 0.2765", "Zr": "0.9948 0.0044 0.5290; 0.0104 0.2454 0.2788; 0.0038 0.2543 0.7741; 0.9926 0.5071 0.0276; 0.9938 0.4987 0.5275; 0.0027 0.7397 0.2856; 0.0057 0.7447 0.7780; 0.2585 0.0045 0.2801; 0.2516 0.9993 0.7737; 0.2370 0.2360 0.0168; 0.2451 0.2464 0.5269; 0.2566 0.4994 0.7743; 0.2515 0.7447 0.0177; 0.2439 0.7441 0.5285; 0.4887 0.0027 0.0262; 0.4927 0.0030 0.5269; 0.5117 0.2404 0.2822; 0.5068 0.2490 0.7736; 0.5038 0.5057 0.0177; 0.4947 0.5040 0.5254; 0.5095 0.7426 0.2771; 0.5046 0.7498 0.7727; 0.7610 0.0058 0.2804; 0.7543 0.0031 0.7751; 0.7366 0.2451 0.0318; 0.7453 0.2458 0.5281; 0.7582 0.5029 0.2743; 0.7583 0.5045 0.7770; 0.7398 0.7527 0.0235; 0.7445 0.7470 0.5253", "O": "0.1452 0.1232 0.1504; 0.1070 0.1089 0.3946; 0.1472 0.1160 0.6430; 0.1092 0.1294 0.8892; 0.0901 0.3697 0.1350; 0.1533 0.3534 0.3918; 0.0942 0.3665 0.6368; 0.1624 0.3673 0.8850; 0.1388 0.6397 0.1434; 0.1022 0.6185 0.4058; 0.1478 0.6171 0.6499; 0.1059 0.6190 0.8967; 0.1685 0.8573 0.3825; 0.0903 0.8651 0.6390; 0.1514 0.8686 0.8928; 0.3936 0.1389 0.1495; 0.3583 0.1329 0.4029; 0.3971 0.1280 0.6533; 0.3508 0.1243 0.8997; 0.4164 0.3843 0.3804; 0.3431 0.3838 0.6319; 0.4130 0.3853 0.8803; 0.4015 0.6309 0.1429; 0.3652 0.6432 0.4062; 0.3977 0.6278 0.6523; 0.3562 0.6270 0.8977; 0.3264 0.8957 0.1229; 0.4200 0.8976 0.3691; 0.3404 0.8857 0.6286; 0.4022 0.8811 0.8797; 0.6404 0.1100 0.1502; 0.6103 0.1115 0.4015; 0.6457 0.1181 0.6483; 0.5984 0.1227 0.9005; 0.5803 0.3582 0.1310; 0.6685 0.3532 0.3758; 0.5924 0.3622 0.6300; 0.6612 0.3697 0.8852; 0.6492 0.6150 0.1426; 0.6087 0.6086 0.3935; 0.6480 0.6165 0.6444; 0.6052 0.6223 0.8923; 0.5772 0.8545 0.1236; 0.6666 0.8543 0.3747; 0.5886 0.8610 0.6286; 0.6512 0.8697 0.8821; 0.8831 0.1459 0.1568; 0.8597 0.1327 0.4049; 0.8981 0.1337 0.6504; 0.8462 0.1395 0.8949; 0.8322 0.3970 0.1199; 0.9124 0.3920 0.3764; 0.8426 0.3867 0.6313; 0.9156 0.3961 0.8756; 0.8962 0.6346 0.1517; 0.8561 0.6342 0.3981; 0.8977 0.6336 0.6476; 0.8528 0.6326 0.9008; 0.8309 0.8867 0.1333; 0.9174 0.8914 0.3777; 0.8344 0.8949 0.6201; 0.8960 0.8806 0.8684", "F": "0.0877 0.8748 0.1543; 0.3386 0.3878 0.1133"}}, "run_times": ["tighter r²SCAN+rVV10 relaxations of the phases in our DFT code, 12 runs (96 atoms): 45 to 189 s each on 8 vCPUs (AMD EPYC, Intel Xeon).", "one route's r²SCAN+rVV10 relaxations and elastic bands in our DFT code, with starts and steps from PET-MAD, 3 runs (96 atoms): 1,208 to 5,513 s each on 8 vCPUs (Intel Xeon).", "a search for paths with PET-MAD, and its r²SCAN+rVV10 saddles in our DFT code, 2 runs (96 atoms): 2,272 to 2,402 s each on 16 vCPUs (Intel Xeon).", "r²SCAN+rVV10 single points in our DFT code, with a search for lower electronic states and Bader charges (96 atoms): 4,390 s on 8 vCPUs (Intel Xeon).", "the phases, bands and saddle relaxed again in r²SCAN, in our DFT code, with steps from PET-MAD (96 atoms): 1,696 s on 8 vCPUs (AMD EPYC).", "tighter r²SCAN relaxations of the phases in our DFT code (96 atoms): 347 s on 8 vCPUs (Intel Xeon).", "r²SCAN single points in our DFT code, with a search for lower electronic states (96 atoms): 371 s on 8 vCPUs (AMD EPYC).", "the phases, bands and saddle relaxed again in PBEsol, in our DFT code, with steps from PET-MAD (96 atoms): 2,478 s on 8 vCPUs (Intel Xeon).", "tighter PBEsol relaxations of the phases in our DFT code (96 atoms): 306 s on 8 vCPUs (Intel Xeon).", "PBEsol single points in our DFT code, with a search for lower electronic states (96 atoms): 473 s on 8 vCPUs (Intel Xeon).", "the phases, bands and saddle relaxed again in LDA, in our DFT code, with steps from PET-MAD (96 atoms): 2,065 s on 8 vCPUs (Intel Xeon).", "tighter LDA relaxations of the phases in our DFT code (96 atoms): 334 s on 8 vCPUs (AMD EPYC).", "LDA single points in our DFT code, with a search for lower electronic states (96 atoms): 559 s on 8 vCPUs (AMD EPYC).", "HSE06 single points in our DFT code, with a search for lower electronic states (96 atoms): 2,897 s on 16 vCPUs (Intel Xeon).", "r²SCAN+rVV10 single points in our DFT code, with a search for lower electronic states and Berry phases (96 atoms): 2,655 s on 8 vCPUs (Intel Xeon).", "r²SCAN single points in our DFT code, with a search for lower electronic states and Berry phases (96 atoms): 4,876 s on 8 vCPUs (Intel Xeon).", "PBEsol single points in our DFT code, with a search for lower electronic states and Berry phases (96 atoms): 1,684 s on 8 vCPUs (AMD EPYC).", "LDA single points in our DFT code, with a search for lower electronic states and Berry phases (96 atoms): 1,332 s on 8 vCPUs (Intel Xeon).", "r²SCAN+rVV10 single points in our DFT code, with a search for lower electronic states, 2 runs (96 atoms): 187 to 253 s each on 8 vCPUs (AMD EPYC, Intel Xeon)."]}